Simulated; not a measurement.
{"formula": "VNi12In3", "space_group": "P4/mmm", "property": "electric field gradients and quadrupole couplings", "method": {"name": "r²SCAN", "program": "our DFT code", "known_error": "In our tests on 74 crystals, none a known magnet or with a U, 83 quadrupole couplings lay typically 10% from the measured ones, but small ones can be far off, and in four salts with nearly degenerate d orbitals Fe's Mössbauer splittings were mostly 1.6 to 3 times too large."}, "notes": ["The gradients are for atoms at rest. Vzz is the tensor's principal value of largest size. A coupling is the size of eQVzz/h, for the isotope's tabulated quadrupole moment Q (Stone, IAEA, INDC(NDS)-0833, 2021). A site's number counts its element's sites in the structure's order.", "Spin–orbit coupling is left out, which can move the gradients at and beside In. In our tests it moved some heavy elements' by next to nothing, and Bi's in Bi₂Se₃ by over half.", "The gradients are those of the magnetic state, whose order, uneven filling of the orbitals or slight distortion can give a site a gradient or an asymmetry that the structure's symmetry forbids. Where it makes a site's atoms differ, the largest is given. An NQR line leaves out the hyperfine field of that order, which would split it."], "caution": "Some of these results are doubtful; see the notes after them.", "values": {"sites": {"V": {"Vzz_1e21_V_per_m2": 0.71, "asymmetry": 0.0, "isotope": "51V", "quadrupole_coupling_size_MHz": 0.89, "highest_NQR_line_MHz": 0.191}, "Ni1": {"Vzz_1e21_V_per_m2": -4.25, "asymmetry": 0.0, "isotope": "61Ni", "quadrupole_coupling_size_MHz": 16.7, "highest_NQR_line_MHz": 8.33}, "Ni2": {"Vzz_1e21_V_per_m2": -0.12, "asymmetry": 0.0, "isotope": "61Ni", "quadrupole_coupling_size_MHz": 0.48, "highest_NQR_line_MHz": 0.24}, "Ni3": {"Vzz_1e21_V_per_m2": -1.96, "asymmetry": 0.0, "isotope": "61Ni", "quadrupole_coupling_size_MHz": 7.67, "highest_NQR_line_MHz": 3.83}, "Ni4": {"Vzz_1e21_V_per_m2": -3.43, "asymmetry": 0.47, "isotope": "61Ni", "quadrupole_coupling_size_MHz": 13.4, "highest_NQR_line_MHz": 6.96}, "Ni5": {"Vzz_1e21_V_per_m2": -0.93, "asymmetry": 0.83, "isotope": "61Ni", "quadrupole_coupling_size_MHz": 3.66, "highest_NQR_line_MHz": 2.03}, "In1": {"Vzz_1e21_V_per_m2": -0.44, "asymmetry": 0.0, "Vzz_axis": "along c", "isotope": "115In", "quadrupole_coupling_size_MHz": 8.19, "highest_NQR_line_MHz": 1.36}, "In2": {"Vzz_1e21_V_per_m2": 0.57, "asymmetry": 0.0, "Vzz_axis": "along c", "isotope": "115In", "quadrupole_coupling_size_MHz": 10.7, "highest_NQR_line_MHz": 1.79}}}, "structure": {"cell": {"a": 3.654, "c": 14.571}, "sites": [["V", "1a", 0, 0, 0], ["Ni", "1c", 0.5, 0.5, 0], ["Ni", "1d", 0.5, 0.5, 0.5], ["Ni", "2h", 0.5, 0.5, 0.2427], ["Ni", "4i", 0, 0.5, 0.1119], ["Ni", "4i", 0, 0.5, 0.3717], ["In", "1b", 0, 0, 0.5], ["In", "2g", 0, 0, 0.2434]], "relaxed_in": "r²SCAN", "starting_structure": "a calculated one from the Alexandria database"}, "ground_state": {"method": "r²SCAN", "program": "our DFT code", "energy_above_hull_meV_per_atom": 39, "magnetic_order": "ferromagnetic", "kind_of_order_is_decided_in_this_method": false}, "notes_on_the_results": {"notes": ["At In1, a coarser mesh of k-points changes the gradient by 5%.", "By Löwdin's projections, In1's p orbital along the axis of Vzz holds 0.87 electrons, and the two across it 0.85 each on average; In2's p orbital along the axis of Vzz holds 0.90 electrons, and the two across it 0.86 each on average. These counts move charge from anions to cations, so they compare only between sites with like neighbours, and to about 0.03 electron. In our tests an imbalance of under 0.2 electron followed the gradient poorly.", "The gradient at Ni1, Ni2, Ni3, Ni4 and Ni5 is less sure than the known error says. In our repeats of gradients over 0.3 × 10²¹ V/m² that passed our other checks, our DFT code's and VASP's sizes differed by over a quarter at 17 of 48 sites of Ni and 12 of 44 of Ir, against 4% of all others.", "At V, Ni1, Ni2, Ni3, Ni4 and Ni5, a coarser mesh of k-points may change the gradient by up to a quarter, or by 0.04 × 10²¹ V/m² where it is small.", "Where the asymmetry is near 1, Vzz's sign and axis say little.", "The remaining notes are on the crystal's structure and ground state.", "The magnetic order is undecided, since the lowest states are too close to rank with confidence. DFT often gives a metal weak moments that the real one lacks, so this one's may not be real."]}, "run_times": {"this_property": ["Our DFT code, r²SCAN single point with electric field gradients, 2 runs (16 atoms, spin-polarised): 1.8 min (484 k-points) and 4.9 min (972 k-points) on 16 vCPUs (Intel Xeon).", "Our DFT code, r²SCAN single point (16 atoms, 1,296 k-points, spin-polarised): 3.3 min on 16 vCPUs (Intel Xeon).", "Together these used 2.7 vCPU-hours."]}}